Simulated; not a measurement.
{"formula": "HgCdSe2", "space_group": "Cm", "property": "dielectric response", "method": {"name": "r²SCAN perturbation theory for the field, and r²SCAN+rVV10 finite displacements for the vibrations, at 0 K", "program": "dft", "known_error": "In our tests against measurements, in r²SCAN, electronic permittivities were typically 5% off (81 crystals)."}, "notes": ["The remaining notes are on the crystal's structure and ground state.", "With spin–orbit coupling a gap in r²SCAN+rVV10 is usually too narrow, so it needn't be nearer the real one than the gap without."], "caution": "Some of these results are doubtful; see the notes after them.", "values": {"static_permittivity": null, "electronic_permittivity": null, "ionic_permittivity": null, "refractive_index": null, "principal_refractive_indices": null, "birefringence": null, "reflectance_below_the_gap": null, "electronic_polarisability_Å3_per_formula_unit": null, "static_permittivity_tensor": null, "electronic_permittivity_tensor": null, "born_charges_e": null, "infrared_active_frequencies_cm-1": null, "permittivity_that_each_adds": null, "other_optical_frequencies_cm-1": null, "highest_polar_longitudinal_frequency_cm-1": null}, "structure": {"cell": {"a": 14.368, "b": 4.334, "c": 7.486, "beta": 100.07}, "sites": [["Hg", "2a", 0, 0, 0], ["Hg", "2a", 0.2498, 0, 0.747], ["Cd", "2a", 0.5001, 0, 0.4979], ["Cd", "2a", 0.7504, 0, 0.2469], ["Se", "2a", 0.1885, 0, 0.0624], ["Se", "2a", 0.4379, 0, 0.8098], ["Se", "2a", 0.6865, 0, 0.5573], ["Se", "2a", 0.9371, 0, 0.3139]], "relaxed_in": "r²SCAN+rVV10", "starting_structure": "a calculated one from the Alexandria database"}, "ground_state": {"method": "r²SCAN+rVV10", "program": "dft", "energy_above_hull_meV_per_atom": 17, "magnetic_order": "none"}, "notes_on_the_results": {"notes": ["The numbers that follow are only as calculated, and are too unsure to count as results. In r²SCAN+rVV10 the least direct gap is only 0.14 eV, under our limit of 0.3 eV, below which the response to a field may not be converged.", "Electronic permittivity ε∞, with the ions held: 10.61 along b, and from 10.17 to 10.25 in the plane of a and c, with a mean of 10.34. Well below the gap and above the vibrations, the mean gives a refractive index of 3.216, and the birefringence is 0.067. The least direct gap is only 0.14 eV in r²SCAN+rVV10, whose gaps are usually too narrow, so the electronic permittivity and the figures that grow with it may be too large. In our tests r²SCAN's ε∞ was 7% above measurement in GaAs, but 29% in Cu₂O, whose band edge has d states.", "Born charges in e, as means over directions, with their range over an element's sites: Hg +2.90 to +2.91, Cd +2.36, Se −2.70 to −2.56.", "Static permittivity, with the ions free and the cell held: 18.8 along b, and from 16.2 to 17.5 in the plane of a and c, with a mean of 17.5. Of the 7.14 that the ions add to the mean permittivity, 1.63 comes from the vibration at 138 cm⁻¹ (kinetic energy 74% Se and 18% Hg), 1.50 from that at 143 cm⁻¹ (72% Se, 15% Cd and 13% Hg) and 1.49 from that at 147 cm⁻¹ (65% Se and 29% Cd). The lowest vibration that adds 0.1 or more is at 21 cm⁻¹ (60% Hg, 22% Se and 17% Cd), and adds 0.11. The polar vibrations' mean frequency, weighted by what each adds and taken over inverse squares, is 54 cm⁻¹.", "Optical vibrations at Γ, without the longitudinal shift, run from 17 to 189 cm⁻¹, and number 21. The lowest optical vibration's kinetic energy is 82% Hg and 17% Se, and the highest one's 78% Se and 20% Cd. With the field that a long polar wave brings, the highest frequency in any direction is 195 cm⁻¹, and that vibration's kinetic energy is 68% Se and 31% Cd.", "The lowest frequency is too near zero to tell whether the crystal would distort, since for such a vibration a real one under 20 cm⁻¹ can't be told from an imaginary one.", "Spin–orbit coupling closes the gap in r²SCAN+rVV10, so these values, which leave it out, may be far off.", "The remaining notes are on the crystal's structure and ground state.", "In r²SCAN+rVV10, a gap as narrow as this crystal's is often half the real one, or less."]}, "run_times": {"this_property": ["r²SCAN+rVV10 finite-difference Γ-point phonons with their ground state (8 atoms, 200 k-points): 4.3 min on 16 vCPUs (AMD EPYC).", "r²SCAN DFPT permittivity and Born charges with their ground state (8 atoms, 200 k-points, 864-point k-mesh for the density and further k-points of its own for the field's response): 2.0 min on 16 vCPUs (AMD EPYC).", "Together these used 1.7 vCPU-hours."]}}